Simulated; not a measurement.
{"formula": "MnGa2S4", "space_group": "P-42m", "property": "relaxed structure and formation energy", "method": {"name": "r²SCAN", "program": "dft", "known_error": "On compounds other than oxides and halides in our tests, it missed measured formation enthalpies by 0.06 eV per atom and volumes by 1.6% on average. Its competing phases and elements may have used any of our builds. Put on one zero, their energies agreed within 0.13 meV per atom in nine of ten, but about one magnetic run in fifty ended in another state."}, "notes": ["A learned potential took the relaxation's first steps, and DFT finished it. No distortion of lower symmetry was looked for, except any that an order of spins or orbitals brings, so the crystal may be unstable against one.", "The hull is built from a list of measured and predicted phases of these elements, in the same method. Most of those were relaxed by a learned potential and then loosely by DFT, which in a few left the potential's cell as it was.", "In our tests the cohesive energies of 22 transition metals missed by 0.4 eV per atom on average, and a compound carries its elements' errors in proportion.", "Its gap is called direct or indirect in the zone of the magnetic cell, which is twice as large as the crystal's primitive cell and folds its bands.", "r²SCAN can choose the wrong magnetic order, or give one to a crystal that really has none."], "caution": "Some of these results are doubtful; see the notes after them.", "values": {"formation_energy_eV_per_atom": -0.909, "energy_above_hull_meV_per_atom": 10, "cohesive_energy_eV_per_atom": 3.87, "band_gap_eV": 1.81, "gap_is_direct": false, "least_direct_gap_eV": 1.83, "density_g_per_cm3": 3.54, "volume_Å3_per_atom": 21.65, "magnetic_order": "antiferromagnetic", "kind_of_order_is_decided_in_this_method": true, "net_moment_μB_per_formula_unit": 0.0, "dimensions_of_bonding": 3, "is_polar": false, "nearest_neighbours_Å": {"Ga–S": 2.29, "Mn–S": 2.41}, "neighbours": {"Mn": "4 S at 2.41 Å [MnS₄ tetrahedron]", "Ga": "4 S at 2.29 Å [GaS₄ tetrahedron, angles 106 to 115°]", "S": "2 Ga at 2.29 Å and 1 Mn at 2.41 Å"}, "shortest_distances_of_other_pairs_Å": {"Ga–Ga": 3.67, "Mn–Ga": 3.83}, "lowest_mixture_of_other_formulas": [{"formula": "MnGa6S10", "space_group": "C2", "share_of_atoms": 0.809, "formation_energy_eV_per_atom": -0.852, "structure_is_by_analogy": true}, {"formula": "MnS", "space_group": "F-43m", "share_of_atoms": 0.191, "formation_energy_eV_per_atom": -1.12, "structure_is_from": "the Materials Project"}], "energy_above_that_mixture_meV_per_atom": -6}, "measured": ["Measured on MnGa2S4 (I-4): band gap 3.75 eV (single crystal, along c, spectroscopic ellipsometry).", "Measured on MnGa2S4 (I-4): band gap 3.47 eV (single crystal, in the basal plane, spectroscopic ellipsometry).", "Measured on MnGa2S4 (α, C2/c): density 3.6 g/cm³ (X-ray density).", "Measured on MnGa2S4 (C2/c): volume 20.77 Å³/atom (diffraction)."], "structure": {"cell": {"a": 5.189, "c": 5.627}, "sites": [["Mn", "1a", 0, 0, 0], ["Ga", "2f", 0.5, 0, 0.5], ["S", "4n", 0.2627, 0.2627, 0.2559]], "relaxed_in": "r²SCAN", "before_relaxation": {"source": "a calculated one from the Alexandria database", "space_group": "P-42m", "cell": {"a": 5.229, "c": 5.629}, "sites": [["Mn", "1a", 0, 0, 0], ["Ga", "2f", 0.5, 0, 0.5], ["S", "4n", 0.262, 0.262, 0.2526]]}}, "notes_on_the_results": {"notes": ["Through its 4 S, Mn shares corners with 8 Ga. Through its 4 S, Ga shares corners with 4 Mn and 4 Ga (Ga–S–Ga 106°).", "The formation energy is relative to antiferromagnetic δ-Mn (lower in r²SCAN than its usual form), α-Ga and orthorhombic S₈.", "The crystal lies 10 meV per atom above another structure of this formula, one from the Materials Project in space group I-4. That structure has a formation energy of −0.919 eV per atom and 21.8 Å³ per atom, and is listed with 7 atoms in its primitive cell. On its own mesh of k-points, that structure's gap is 2.1 eV in r²SCAN (a full calculation may find another magnetic order, and a gap that differs by about 1 eV). The Materials Project or the COD lists a sample in that space group.", "The MnS in the mixture lies 45 meV per atom below its usual form, which is in space group Fm-3m (COD 9008675).", "Without a U, the gap in r²SCAN of a compound with moments on an open d shell can be several times too narrow."]}, "run_times": {"relaxation_and_ground_state": ["The learned potential PET-OMat, first guess at the structure, which DFT may not use (7 atoms): 12 s on 4 vCPUs (AMD EPYC).", "r²SCAN single point, 11 runs (spin-polarised): from 7 s (7 atoms, 54 k-points, light settings) to 21 s (14 atoms, 128 k-points) on 4 vCPUs, summing to 2.0 min.", "r²SCAN relaxation (7 atoms, 64 k-points, spin-polarised, 5 steps): 14 s on 4 vCPUs (Intel Xeon).", "r²SCAN single point with band energies (14 atoms, 128 k-points, bands at 38 k-points, spin-polarised): 14 s on 16 vCPUs (AMD EPYC).", "r²SCAN single point with band energies (14 atoms, 128 k-points, bands at 7 k-points, spin-polarised): 20 s on 4 vCPUs (AMD EPYC).", "Together these used 15 vCPU-minutes."]}}